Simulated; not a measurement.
{"material": "amorphous In₅₅Ga₄₅ oxide", "nominal_atomic_percent": {"Ga": 18.0, "In": 22.0, "O": 60.0}, "how_its_cells_were_made": "The learned potential PET-MAD-S 1.6 cooled 6 melts of about 100 atoms (starting temperature 3200 to 3600 K) at 70 to 220 K/ps, with its pressure corrected to DFT's, to 45% of their starting temperature, and then to 300 K in a few ps. VASP, in r²SCAN+rVV10 without spin, then relaxed each glass's atoms and volume at 0 K. Springs kept the hot anions from pairing. So fast a quench leaves more disorder than a real glass has, and the composition may really crystallise or unmix.", "cell": "Number 6 of 6. One cell's values scatter about the glass's.", "atoms_in_the_cell": {"Ga": 18, "In": 22, "O": 60}, "structure": {"method": "A learned potential's quench, last relaxed in r²SCAN+rVV10 by our DFT code.", "cubic_cell_side_angstrom": 10.824, "positions_angstrom": {"Ga": [[2.97, 8.73, 3.61], [0.7, 9.23, 2.24], [8.15, 6.48, 3.87], [10.17, 1.74, 9.41], [1.73, 5.23, 5.87], [6.24, 0.78, 3.11], [5.02, 10.07, 8.59], [3.57, 7.53, 7.98], [9.2, 5.31, 6.09], [0.08, 1.61, 1.77], [9.49, 10.27, 8.06], [8.29, 4.24, 8.85], [9.13, 0.04, 3.05], [3.01, 5.64, 0.37], [10.31, 8.28, 10.35], [3.8, 5.67, 3.48], [0.84, 10.32, 5.15], [7.58, 1.09, 5.91]], "In": [[5.13, 4.9, 9.13], [0.65, 7.61, 7.24], [3.97, 10.77, 0.82], [8.49, 3.54, 3.56], [10.69, 2.33, 6.43], [4.96, 7.77, 10.82], [5.35, 7.11, 5.85], [2.52, 2.68, 4.12], [1.96, 10.45, 9.07], [2.79, 2.48, 7.79], [2.1, 2.95, 0.25], [6.25, 1.92, 8.44], [7.5, 7.36, 8.75], [5.38, 3.43, 1.52], [8.0, 5.8, 0.94], [4.3, 10.77, 5.84], [6.14, 8.66, 3.12], [0.24, 4.99, 9.38], [0.57, 6.12, 2.52], [7.35, 10.16, 10.76], [8.87, 8.89, 5.5], [5.64, 3.5, 5.57]], "O": [[10.76, 9.43, 6.52], [0.97, 1.28, 4.96], [0.02, 7.01, 9.14], [10.4, 9.68, 3.87], [5.51, 9.29, 1.26], [9.53, 1.86, 2.95], [3.56, 0.49, 7.83], [1.96, 3.89, 9.16], [9.16, 5.09, 10.26], [2.13, 8.64, 8.14], [6.17, 0.32, 6.96], [10.49, 10.65, 1.55], [7.41, 7.2, 2.36], [6.22, 8.87, 9.38], [2.64, 6.63, 6.6], [5.11, 1.42, 1.81], [7.24, 4.07, 1.89], [2.58, 9.77, 5.08], [4.37, 7.58, 3.95], [8.0, 10.58, 4.59], [2.6, 1.04, 10.52], [4.7, 3.35, 7.77], [5.21, 10.33, 3.95], [4.11, 1.99, 5.28], [8.47, 8.81, 7.56], [9.25, 0.78, 6.73], [6.78, 3.57, 9.61], [3.75, 9.43, 9.97], [8.64, 0.64, 9.4], [4.69, 5.27, 5.13], [1.38, 7.81, 3.43], [1.7, 2.32, 2.24], [2.55, 9.79, 2.14], [9.82, 3.3, 8.38], [4.64, 8.88, 7.02], [1.86, 3.42, 6.15], [3.59, 6.52, 9.67], [7.04, 7.87, 4.89], [9.8, 3.75, 5.25], [5.73, 0.54, 9.88], [0.18, 7.83, 1.14], [0.17, 5.58, 6.87], [9.54, 6.92, 5.08], [7.25, 2.79, 6.77], [8.48, 8.29, 10.52], [10.78, 2.45, 0.13], [10.76, 9.84, 9.41], [6.39, 6.23, 10.39], [9.43, 5.44, 2.67], [3.89, 6.49, 1.69], [4.02, 3.88, 2.99], [5.4, 6.55, 7.83], [1.95, 5.18, 4.0], [1.31, 5.09, 0.74], [7.56, 10.69, 2.03], [0.79, 1.34, 8.2], [8.18, 5.64, 7.64], [4.04, 4.04, 0.04], [6.88, 2.12, 4.24], [7.55, 5.02, 4.84]]}}, "density": {"method": "The volume that VASP's r²SCAN+rVV10 gave after the learned potential's quench.", "known_error": "It was 4% from the measured density (root mean square) in 45 oxide glasses and dense films.", "g_per_cm3": 6.21}, "thermal_conductivity": {"method": "Calculated by the harmonic theory of Allen and Feldman, in r²SCAN+rVV10 without spin, by our plane-wave PAW DFT code. That relaxed the cell's atoms again at its volume, to 0.003 eV/Å, and found its force constants by perturbation theory, at 500 eV and Γ. They were interpolated to 4×4×4 wavevectors, with the long-ranged forces of the Born charges. A mode's diffusivity sums its couplings to the others by the heat flux, and we gave that sum's delta function a Gaussian's standard deviation of 1 meV, which is four spacings of the lower half of the modes. The modes have Bose–Einstein statistics, and the structure is frozen at every temperature. Anharmonicity, the long free paths of sound waves, any electrons' heat and a film's interfaces are left out.", "known_error": "It usually reads low, and it failed its check on films. For about 55 bulk oxide glasses at room temperature, it gave a median 0.8 of the measured value, and 0.65 to 1.1 for eight in ten. About a quarter of those were measured as diffusivities, which we multiplied by our own heat capacities. For 19 oxide and nitride films the median was 0.8 too, but that range was 0.5 to 1.6, and it predicted the changes between one laboratory's films no better than assuming none. In–Zn and In–Ga–Zn oxides read 0.45 to 0.75, and no oxide of Hf or Zr could be checked. Other temperatures are nearly unchecked, and the cold values can be much lower still, as Si₃N₄'s was at 100 K.", "at_300_k_w_per_m_k": 0.803, "along_x_y_and_z_at_300_k_w_per_m_k": [0.768, 0.831, 0.809], "by_temperature_w_per_m_k": {"100 K": 0.466, "150 K": 0.604, "200 K": 0.696, "250 K": 0.759, "300 K": 0.803, "400 K": 0.856, "500 K": 0.885, "600 K": 0.903}}, "dielectric_response": {"method": "Perturbation theory in r²SCAN+rVV10 by our DFT code, on a shifted 2×2×2 mesh, with the ions' part from the harmonic modes at Γ. One soft mode can dominate that part in a cell.", "known_error": "These weren't themselves checked against measurements. In 356 oxide cells both constants were a median 2% above those of a method in VASP, whose static constant erred by about 25% against measured oxides. That one was 1.6 to 1.8 times too high for five of nine films with much La or Zr, and only 0.4 to 0.6 of the four highest measured constants, those of Nb₂O₅, SrTa₂O₆, LaLuO₃ and a bismuth borate.", "electronic_dielectric_constant": 4.09, "static_dielectric_constant": 15.8, "mean_born_charges_e": {"Ga": 2.92, "In": 3.3, "O": -2.09}}, "notes_on_the_results": {"remarks": ["1 of the 6 melts showed Bragg peaks at first, and ended amorphous only when cooled again, faster."]}, "run_times": ["r²SCAN+rVV10 relaxation, perturbation theory with a field and Allen–Feldman sums in our DFT code (100 atoms): 621 s on 16 vCPUs (AMD EPYC)."]}